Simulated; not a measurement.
{"formula": "Mg2ZrPd2", "space_group": "Cmmm", "property": "Bader charges", "method": {"name": "r²SCAN, with Bader's analysis of the density", "program": "our DFT code", "known_error": "In our tests on over 100 crystals, our DFT code's and VASP's mean charges of an element differed by 0.01 e in the median, and by about 0.3 e at most, in perchlorates, where our DFT code's match a calculation with all the electrons."}, "notes": ["A Bader charge is not an oxidation state: in a salt it's usually smaller, and in an alloy it also counts how the atoms share the space.", "Our own script averages the atoms' charges, and gives any maximum of the density on a bond between two like atoms of a non-metal or metalloid to those atoms.", "Electrons between the atoms, as in an electride, count as an atom's unless the density has a maximum there."], "values": {"mean_charges_e": {"Mg": 1.16, "Zr": 1.48, "Pd": -1.9}, "mean_basin_volumes_Å3": {"Mg": 11.8, "Zr": 14.3, "Pd": 28.6}}, "structure": {"cell": {"a": 3.255, "b": 19.214, "c": 3.041}, "sites": [["Mg", "4i", 0, 0.178, 0], ["Zr", "2a", 0, 0, 0], ["Pd", "4j", 0, 0.4053, 0.5]], "relaxed_in": "r²SCAN", "starting_structure": "a calculated one from the Alexandria database"}, "ground_state": {"method": "r²SCAN", "program": "our DFT code", "energy_above_hull_meV_per_atom": 101, "magnetic_order": "none"}, "run_times": {"this_property": ["Our DFT code, r²SCAN single point with Bader charges (5 atoms, 900 k-points): 16 s on 4 vCPUs (AMD EPYC)."]}}